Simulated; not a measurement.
{"formula": "AlTi4N3", "space_group": "P6_3/mmc", "property": "the optical frequencies, with the atoms that move in each", "method": {"name": "lattice dynamics at Γ, starting from the crystal as relaxed in vdW-DF2", "program": "VASP 6.6.1", "run_in": "vdW-DF2", "as_run": ["VASP calculated the vibrations at Γ from displacements in vdW-DF2, for the relaxed crystal."], "in_general": "The harmonic frequencies at the zone centre of the primitive cell are calculated in the ground state's own method and magnetic order, for a metal or an insulator. They leave out the longitudinal shift, anharmonicity and the rest of the zone, so they can't show that a crystal is stable. Against 15 or more crystals' measurements, r²SCAN's and HSE06's highest frequency was typically 2 or 3% off, more if soft. Our DFT code gives the force constants, or VASP the forces on displaced atoms, from which our own scripts take them. The scripts impose the crystal's symmetry and the acoustic sum rule, and find the modes."}, "notes": ["VASP calculated the vibrations at Γ from displacements in vdW-DF2, for the relaxed crystal."], "values": {"lowest_optical_vibration_at_Γ_in_cm⁻¹": 65, "highest_vibration_at_Γ_without_the_longitudinal_shift_in_cm⁻¹": 557}, "structure": {"cell": {"a": 3.047, "c": 23.745}, "sites": [["Al", "2c", "1/3", "2/3", 0.25], ["Ti", "4e", 0, 0, 0.1554], ["Ti", "4f", "1/3", "2/3", 0.0541], ["N", "2a", 0, 0, 0], ["N", "4f", "1/3", "2/3", 0.606]], "relaxed_in": "vdW-DF2", "starting_structure": "a measured one from the Crystallography Open Database"}, "notes_on_the_results": {"notes": ["Optical vibrations at Γ in cm⁻¹, each with the element that has the largest share of its kinetic energy: 65 (×2, 82% Ti), 89 (×2, 64% Ti), 99 (81% Ti), 129 (×2, 88% Ti), 146 (66% Ti), 148 (×2, 57% Al), 170 (×2, 58% Al), 187 (×2, 97% Ti), 195 (×2, 66% Ti), 203 (×2, 100% Ti), 205 (×2, 86% Ti), 211 (89% Ti), 261 (50% Ti), 317 (56% Al), 319 (96% Ti), 357 (54% Ti), 370 (100% Ti), 381 (81% Ti), 445 (×2, 89% N), 446 (×2, 89% N), 494 (82% N), 496 (82% N), 509 (89% N), 513 (88% N), 517 (×2, 90% N), 518 (×2, 90% N), 527 (×2, 88% N), 529 (×2, 88% N), 549 (96% N), 557 (95% N).", "Each element's frequency in cm⁻¹, if one of its atoms moved in every primitive cell, all in step, with the other atoms held, as a root mean square over sites and directions: Al 215, Ti 243 and N 479. That leaves out the forces between an atom and its own copies, the nearest 3.0 Å away, so an atom that moved alone could be far faster. The root mean square of all the frequencies at Γ, with the three acoustic ones as zero, is 349 cm⁻¹."]}, "run_times": {"this_calculation": ["VASP, vdW-DF2 forces in one displaced cell for Γ phonons, 12 runs (16 atoms, 768 k-points): 6.2 to 21 min each on 16 vCPUs, summing to 3.2 h."]}}